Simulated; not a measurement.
{"formula": "RbNi2S3", "space_group": "R-3m", "property": "Bader charges", "method": {"name": "r²SCAN, with Bader's analysis of the density", "program": "our DFT code", "known_error": "In our tests on over 100 crystals, our DFT code's and VASP's mean charges of an element differed by 0.01 e in the median, and by about 0.3 e at most, in perchlorates, where our DFT code's match a calculation with all the electrons."}, "notes": ["Sites are numbered by element in the order of the structure's list, and are given only where an element's atoms differ by 0.05 e or more.", "A Bader charge is not an oxidation state: in a salt it's usually smaller, and in an alloy it also counts how the atoms share the space.", "Our own script averages the atoms' charges, and gives any maximum of the density on a bond between two like atoms of a non-metal or metalloid to those atoms."], "values": {"mean_charges_e": {"Rb": 0.82, "Ni": 0.57, "S": -0.65}, "charges_of_unlike_sites_e": {"Ni1": 0.74, "Ni2": 0.51}, "mean_basin_volumes_Å3": {"Rb": 27.9, "Ni": 11.9, "S": 25.2}}, "structure": {"cell": {"a": 6.617, "c": 20.251}, "sites": [["Rb", "6c", 0, 0, 0.1943], ["Ni", "3a", 0, 0, 0], ["Ni", "9e", 0.5, 0, 0], ["S", "18h", 0.1621, 0.8379, 0.6111]], "relaxed_in": "r²SCAN", "starting_structure": "a calculated one, made by putting other elements into a structure from the Materials Project or the Crystallography Open Database and relaxing it with the learned potential PET-OMat"}, "ground_state": {"method": "r²SCAN", "program": "our DFT code", "energy_above_hull_meV_per_atom": 13, "magnetic_order": "none"}, "notes_on_the_results": {"notes": ["The remaining notes are on the crystal's structure and ground state.", "At its size, the gap in r²SCAN is typically 20 to 40% too narrow, by our tests, and can be under half the real one."]}, "run_times": {"this_property": ["Our DFT code, r²SCAN single point with Bader charges (12 atoms, 196 k-points): 34 s on 4 vCPUs (Intel Xeon)."]}}